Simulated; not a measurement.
{"formula": "Na2In2GeS6", "space_group": "Cc", "property": "relaxed structure and ground state", "method": {"name": "PBE0", "program": "dft", "in_general": "The crystal is relaxed with density functional theory in a plane-wave PAW code, using PBE0, a hybrid functional with a quarter of exact exchange, with spin. DFT starts from a learned potential's guess (PET-MAD or PET-OMat) where that lies near the starting structure, and from the starting structure too where the guess goes far. A few collinear magnetic orders are tried wherever a moment survives, and the relaxation keeps the starting symmetry unless such an order lowers it. All this is at 0 K, for perfectly ordered crystals, without zero-point energy, spin–orbit coupling, a Hubbard U or long-range dispersion forces. Here r²SCAN relaxes each crystal first and searches its magnetic orders. PBE0 then relaxes it again on a coarser k-mesh, and its energy is corrected to the usual mesh by the change that r²SCAN shows between the two. In HSE06, where we tested it, that leaves an error of about 2 meV per atom in an insulator, and up to 20 in a metal. Where both functionals give a crystal no moments and a gap of over 0.15 eV, and r²SCAN shows that the coarser mesh displaces its structure, that is corrected in the same way.", "caveats": ["PBE0 is meant for wide gaps. In our tests, those that it put under 5 eV were 0.5 eV too wide on average, though ZnO's and AgCl's were a little too narrow."]}, "values": {"volume_Å3_per_atom": 26.05, "density_g_per_cm3": 3.13, "formation_energy_eV_per_atom": -0.882, "band_gap_eV": 4.13, "least_direct_gap_eV": 4.13, "magnetic_order": "none"}, "structure": {"cell": {"a": 12.179, "b": 7.986, "c": 12.423, "beta": 108.46}, "sites": [["Na", "4a", 0, 0.0723, 0], ["Na", "4a", 0.2221, 0.2907, 0.6764], ["In", "4a", 0.043, 0.4165, 0.3166], ["In", "4a", 0.363, 0.0563, 0.0134], ["Ge", "4a", 0.2973, 0.217, 0.2575], ["S", "4a", 0.0233, 0.2796, 0.4859], ["S", "4a", 0.2232, -0.0007, 0.8203], ["S", "4a", 0.2242, 0.2331, 0.0717], ["S", "4a", 0.2524, 0.4487, 0.3347], ["S", "4a", 0.4229, 0.1958, 0.6321], ["S", "4a", 0.4885, 0.2194, 0.3095]], "relaxed_in": "PBE0", "starting_structure": "a measured one from the Crystallography Open Database", "before_relaxation": {"space_group": "Cc", "cell": {"a": 12.165, "b": 7.821, "c": 12.236, "beta": 108.66}, "sites": [["Na", "4a", 0, 0.0716, 0], ["Na", "4a", 0.2191, 0.316, 0.6571], ["In", "4a", 0.0347, 0.4207, 0.3075], ["In", "4a", 0.3517, 0.0651, 0.0025], ["Ge", "4a", 0.2895, 0.2224, 0.2519], ["S", "4a", 0.0154, 0.2778, 0.4767], ["S", "4a", 0.2127, 0.0024, 0.807], ["S", "4a", 0.2176, 0.2513, 0.0634], ["S", "4a", 0.2451, 0.4546, 0.3344], ["S", "4a", 0.4148, 0.1922, 0.6213], ["S", "4a", 0.4804, 0.2276, 0.3013]]}}, "measured": ["Measured at an unlisted temperature: a = 12.165 Å, b = 7.821 Å, c = 12.236 Å and β = 108.66° (Yohannan and Vidyasagar, Journal of Solid State Chemistry, 2016; COD 1561503). The relaxed volume is 3.9% larger. In the measured cell, the relaxed fractional coordinates put every atom within 0.26 Å of its measured place."], "notes_on_the_results": {"notes": ["Relaxed Na₂In₂GeS₆: space group Cc, 22 atoms in the primitive cell, 26.05 Å³ per atom, 3.13 g/cm³", "Neighbours: Na1 has 5 S at 2.82 to 3.07 Å [distorted NaS₅ trigonal bipyramid]. Na2 has 4 S at 2.78 to 2.93 Å [NaS₄, with angles of 94 to 120°]. In1 and In2 have 4 S at 2.45 to 2.51 Å [InS₄ tetrahedron, angles 94 to 116°]. Ge has 4 S (2 at 2.20, 1 at 2.21 and 1 at 2.23 Å) [GeS₄ tetrahedron, angles 104 to 115°]. S1 and S5 have 2 In at 2.45 to 2.47 Å (100 to 104° apart) and 2 Na at 2.78 to 2.84 Å. S2, S3 and S6 have 1 Ge at 2.20 to 2.21 Å, 1 In at 2.48 to 2.51 Å (Ge–S–In 101 to 105°) and 1 Na at 2.86 to 2.93 Å. S4 has 1 Ge at 2.23 Å, 1 In at 2.50 Å (Ge–S–In 105°) and 2 Na at 2.81 and 3.07 Å. The shortest In–Ge distance is 3.61 Å, Na–Ge 3.65 Å, In–In 3.77 Å and Na–In 3.96 Å.", "DFT ends in this structure both from the starting structure and from a learned potential's guess. Those two relaxations were in r²SCAN, from whose result PBE0 went on.", "Formation energy: −0.882 eV per atom, from bcc Na (space group Im-3m), tetragonal In (space group I4/mmm), Ge (space group Fd-3m) and orthorhombic S₈ (space group Fddd).", "Magnetism: no moments.", "r²SCAN had relaxed the crystal to 25.74 Å³ per atom.", "Band gap (PBE0): 4.13 eV, direct, at Γ. On this structure r²SCAN's gap is 2.86 eV, and direct. PBE0 is meant for wide gaps. In our tests, those that it put under 5 eV were 0.5 eV too wide on average, though ZnO's and AgCl's were a little too narrow."]}, "run_times": {"this_calculation": ["The learned potential PET-MAD, first guess at the structure, which DFT may not use (22 atoms): 15 s on 4 vCPUs (AMD EPYC).", "r²SCAN single point, 4 runs (22 atoms): from 10 s (75 k-points) to 13 s (24 k-points, spin-polarised) on 16 vCPUs, summing to 46 s.", "r²SCAN single point (22 atoms, 15 k-points): 18 s on 4 vCPUs (AMD EPYC).", "r²SCAN relaxation, 2 runs (22 atoms): 12 s (24 k-points, 5 steps) and 13 s (15 k-points, 8 steps) on 16 vCPUs.", "PBE0 relaxation (22 atoms, 15 k-points, 5 steps): 78 s on 16 vCPUs (AMD EPYC).", "r²SCAN single point with band energies (22 atoms, 18 k-points, bands at 50 k-points): 13 s on 16 vCPUs (AMD EPYC).", "r²SCAN single point with band energies (22 atoms, 18 k-points, bands at 5 k-points): 21 s on 4 vCPUs (AMD EPYC).", "PBE0 single point with band energies (22 atoms, 18 k-points, bands at 1 k-point): 39 s on 32 vCPUs (AMD EPYC).", "Together these used 68 vCPU-minutes."]}}